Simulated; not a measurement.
{"formula": "In2S3", "space_group": "I4_1/amd", "property": "refractive index and optical absorption", "method": {"name": "r²SCAN by independent particles, moved to HSE06's gap, without excitons, local fields, phonons or spin–orbit coupling", "program": "dft", "known_error": "In our tests on 54 crystals with direct gaps over 1.2 eV, it missed the refractive index measured below the gap by 3% on average, while Abbe numbers were about a quarter too high, and absorption near the edge was often only half the measured."}, "notes": ["The onsets share the error of HSE06's gap. In our tests on 150 semiconductors to which it gave 1 to 4 eV, HSE06 missed the measured gap by 0.3 eV on average, and was up to about 1 eV too narrow in ionic ones.", "The remaining notes are on the crystal's structure and ground state.", "The gap in r²SCAN is typically 20 to 30% too narrow, by our tests."], "caution": "Some of these results are doubtful; see the notes after them.", "structure": {"origin_choice": 2, "cell": {"a": 7.678, "c": 32.653}, "sites": [["In", "8c", 0, 0, 0], ["In", "8e", 0, 0.25, 0.2045], ["In", "16h", 0, 0.018, 0.6679], ["S", "16h", 0, 0.0066, 0.7493], ["S", "16h", 0, 0.0118, 0.0778], ["S", "16h", 0, 0.0217, 0.4129]], "relaxed_in": "r²SCAN", "starting_structure": "a measured one from the Crystallography Open Database"}, "values": {"refractive_index_at_long_wavelengths": 2.5, "electronic_permittivity": 6.26, "refractive_index_at_589_nm": 2.7, "refractive_index_at_589_nm_by_polarisation": {"across c": 2.69, "along c": 2.72}, "birefringence_at_long_wavelengths": 0.022, "birefringence_at_589_nm": 0.03, "abbe_number": null, "onset_of_direct_absorption_at_1_per_μm_eV": 2.52, "onset_above_band_gap_eV": 0.65, "onset_of_direct_absorption_at_10_per_μm_eV": 3.24, "direct_absorption_at_589_nm_per_μm": 0.34, "efficiency_of_an_ideal_solar_cell_0.5_μm_thick_by_direct_absorption_percent": 12.5}, "measured": ["The measured optical gap is 2.1 eV, at an unstated temperature, on a film, taken here to be of the form with space group I4_1/amd (quoted by Hamici et al., arXiv:1806.03946, 2018).", "A measured optical gap includes the effect of vibrations, which usually narrow it, by as much as 1 eV in the widest gaps. The exciton's binding lowers it too, and only some calculations include that. It can lie above a calculated one where the gap is indirect or forbidden, or where it is read from a Tauc plot, which depends on the kind of transition that is assumed.", "Measured: electronic permittivity 6.5 (β, 300 K, n-type).", "Measured: electronic permittivity 6.5.", "Measured on In2S3 (γ, P-3m1): refractive index 3.06 (300 K, As-doped).", "Measured on In2S3 (γ, P-3m1): refractive index 2.84 (300 K, Sb-doped)."], "ground_state": {"method": "r²SCAN", "program": "dft", "energy_above_hull_meV_per_atom": 0, "magnetic_order": "none"}, "notes_on_the_results": {"notes": ["Every transition is moved up by 0.49 eV, which makes the least direct gap 1.96 eV, as in HSE06. The band gap in HSE06 is 1.87 eV, and without phonons nothing is absorbed between the two.", "The transition across r²SCAN's least direct gap, at Γ, is weak: its Kane energy 2|p|²/m is 0.62 eV, as a mean over polarisations (0.93 across c and 0.00 along c). That is summed over the 2 transitions within about 0.03 eV of the lowest. The first transition at that point whose mean Kane energy is 1 eV or more lies 0.58 eV higher.", "Direct absorption that is under 1 per μm, but can still matter in a thick piece, begins at the least direct gap of 1.96 eV.", "The polarisations' onsets lie close together: their spread, from where one reaches 1 per μm to where all do, is 0.01 eV.", "Up to 9 eV, the mean ε₂, smoothed, has a peak of 10 at 6.6 eV.", "Light of 589 nm lies above the direct gap, so the index there is the real part of a complex one, which we haven't tested and which can change fast with the wavelength. The mean index rises by 0.2088 from 656 to 486 nm, for an Abbe number of 8.2, which doesn't count, since the crystal absorbs at or near those wavelengths.", "Sunlight (AM1.5G) offers 17.7 mA/cm² above the band gap of 1.87 eV, of which a film 500 nm thick on a mirror, with no reflection at its front, absorbs 8.8 by direct transitions. With only the radiative loss of a perfect absorber with that gap, a film's efficiency would be 12.5%."]}, "run_times": {"this_property": ["HSE06 single point with band energies (40 atoms, 9 k-points, bands at 1 k-point): 25 s on 32 vCPUs (AMD EPYC).", "r²SCAN single point with independent-particle optics, 2 runs (40 atoms, 25 k-points): 24 s (1 k-point for the optics, 58 empty bands) and 9.1 min (176 empty bands) on 16 vCPUs (AMD EPYC).", "Together these used 2.7 vCPU-hours."]}}